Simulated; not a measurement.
{"formula": "BaAgF6", "space_group": "P-1", "property": "pair of antisites", "of": {"defect": "Ag and Ba on each other's sites", "ends_as": "another defect, in which an exchanged atom lies far from the site that it was given", "charge": 0}, "method": {"name": "r²SCAN supercell, relaxed in a fixed cell", "program": "dft", "known_error": "It wasn't checked against measurement; in our tests larger cells changed it by up to 0.52 eV, and may change it by more where the two atoms aren't neighbours or leave their sites."}, "notes": ["Two nearby atoms of unlike elements, from among Ag and Ba, were exchanged in an antiferromagnetic supercell of 64 atoms that repeats every 10.0 Å, and all atoms were relaxed in the fixed cell.", "Only the neutral defect was calculated, though in a crystal with a gap a charged one may cost less.", "The remaining notes are on the crystal's structure and ground state.", "r²SCAN can choose the wrong magnetic order, or give one to a crystal that really has none."], "caution": "Some of these results are doubtful; see the notes after them.", "values": {"energy_to_exchange_two_nearby_atoms_eV": 3.42}, "structure": {"cell": {"a": 4.714, "b": 4.982, "c": 5.074, "alpha": 96.58, "beta": 98.62, "gamma": 98.28}, "sites": [["Ag", "1a", 0, 0, 0], ["Ba", "1h", 0.5, 0.5, 0.5], ["F", "2i", 0.067, 0.7573, 0.6559], ["F", "2i", 0.2308, 0.3328, 0.9407], ["F", "2i", 0.3413, 0.9388, 0.2304]], "relaxed_in": "r²SCAN", "starting_structure": "a calculated one from the Open Quantum Materials Database"}, "ground_state": {"method": "r²SCAN", "program": "dft", "energy_above_hull_meV_per_atom": 0, "magnetic_order": "antiferromagnetic"}, "notes_on_the_results": {"notes": ["The pair is Ag–Ba (3.64 Å), whose exchange takes 3.42 eV.", "The exchanged Ag ends 1.2 Å from the site that it was given, so the energy is that of what the swap turns into, and not of a plain pair of antisites. The distances that shorten by 0.4 Å or more, to under 3.6 Å, are 1 Ba–F from 2.88 to 2.47 Å, 3 Ag–F from 2.74 to 1.93 Å, 1 Ag–F from 2.91 to 1.93 Å, 1 Ba–F from 3.46 to 2.89 Å, 2 Ba–F from 3.65 to 2.97 Å, 1 Ba–F from 4.06 to 2.96 Å and 16 more, which may include new bonds. In all, 1 Ba, 1 Ag and 3 F move by 0.8 to 2.3 Å.", "The exchanged atoms' moments: Ag +0.0 μB, against +0.4 on its own site. Each is counted in a sphere whose size follows the atom's shortest bond, so part of a change can come from that. The crystal's gap in r²SCAN is 0.72 eV, and the swap leaves 2.0 empty states in it, about 0.5 eV above the valence band. Further empty levels lie down to about 0.1 eV under the conduction band.", "A learned potential (PET-OMat) gave DFT its first guess. It also pushed the atoms around this pair to look for other minima, and the lowest that it reached in that way led DFT to the same energy as another starting structure.", "The remaining notes are on the crystal's structure and ground state.", "Without a U, the gap in r²SCAN of a compound with moments on an open d shell can be several times too narrow."]}, "run_times": {"this_property": ["The learned potential PET-OMat, relaxations of a supercell with an antisite pair (64 atoms, 1 defect position): 91 s on 16 vCPUs (AMD EPYC).", "r²SCAN relaxation in a fixed cell, 3 runs (64 atoms, 12 k-points, spin-polarised): from 1.8 min (8 steps) to 2.9 min (15 steps) on 16 vCPUs (AMD EPYC), summing to 6.5 min.", "r²SCAN single point, 7 runs (spin-polarised): from 19 s (16 atoms, 192 k-points) to 3.0 min (64 atoms, 48 k-points) on 16 vCPUs, summing to 7.9 min.", "Together these used 4.3 vCPU-hours.", "Its runs, timed or not, include those on the perfect crystal."]}}